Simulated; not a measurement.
{"formula": "SrPdSb", "space_group": "P-6m2", "property": "orbital make-up of the electronic states", "method": {"name": "r²SCAN+rVV10, with Löwdin's projections of the states", "program": "our DFT code", "known_error": "In our tests on 61 crystals, our DFT code and VASP agreed within 0.05 eV on a centre and 1 point on a share nine times in ten, but another choice of orbitals often changes a share by 10 to 60% of itself, and typically moves a centre by 0.1 eV, or by 0.3 for an early metal's d and 0.7 for a metal's p."}, "notes": ["Our DFT code projects the states on free atoms' orbitals, made orthogonal by Löwdin's method, and our own script averages over energy, so counts and shares are approximate.", "A shell's centre is the mean energy of the middle 80% of its filled states, over all its element's atoms, and its marks are the means around their 10% and 90% points. Its count includes its share of the bonds, so a formally empty shell has one too.", "Energies are from the Fermi level, and states are counted down to −12 eV, or −17 for Sb 5s and Sb 5p. A shell may have gaps between its marks, so its centre is a mean and needn't be a level. Weight in a distant band can pull a mark far out, and the centre too.", "Densities of states are of both spins, and are converged to about 5%, except beside narrow peaks and in dips. Those at the Fermi level are averaged over about 0.1 eV, so beside a steep edge they take in its tail.", "The rest of the states lies in shells that aren't named, such as most elements' outer s, or in no orbital, as between the atoms. Most metals' empty p shells aren't projected on, so their neighbours' counts and shares take in part of that weight.", "The empty d shell of Sr is projected on for the shares, and not for the counts.", "The d shell of Sr is wide enough to take in part of the neighbours' states, so its weight at the Fermi level can be too high.", "These states are calculated without spin–orbit coupling, which would split Sb 5p."], "values": {"filled_shells": {"Pd 4d": {"electrons_per_atom": 9.5, "centre_eV": -2.77, "lower_mark_eV": -4.0, "upper_mark_eV": -1.4}, "Sb 5s": {"electrons_per_atom": 1.7, "centre_eV": -9.34, "lower_mark_eV": -9.8, "upper_mark_eV": -5.4}, "Sb 5p": {"electrons_per_atom": 4.1, "centre_eV": -2.35, "lower_mark_eV": -4.3, "upper_mark_eV": -0.4}}, "states_at_the_fermi_level_per_eV_per_atom": 0.49, "mean_states_per_eV_per_atom_in_ranges_from_the_fermi_level": {"−1.5 to 0 eV": 0.69, "−0.3 to 0 eV": 0.55, "0 to 0.3 eV": 0.44, "0 to 1.5 eV": 0.3}, "shares_at_the_fermi_level_percent": {"Sb 5p": 50, "Pd 4d": 24, "Sr 4d": 20, "Sb 5s": 1, "the rest": 5}, "states_at_the_fermi_level_per_eV_per_atom_of_its_element": {"Sr 4d": 0.29, "Pd 4d": 0.35, "Sb 5s": 0.02, "Sb 5p": 0.73}}, "structure": {"cell": {"a": 4.535, "c": 4.508}, "sites": [["Sr", "1a", 0, 0, 0], ["Pd", "1d", "1/3", "2/3", 0.5], ["Sb", "1f", "2/3", "1/3", 0.5]], "relaxed_in": "r²SCAN+rVV10", "starting_structure": "a calculated one, made by putting other elements into a structure from the Materials Project or the Crystallography Open Database and relaxing it with the learned potential PET-OMat"}, "ground_state": {"method": "r²SCAN+rVV10", "program": "our DFT code", "energy_above_hull_meV_per_atom": 0, "magnetic_order": "none"}, "notes_on_the_results": {"notes": ["Within 1.5 eV of the Fermi level the density of states, per eV and atom and averaged over about 0.1 eV, is highest (0.97) at −0.80 eV. Within 1.5 eV of the Fermi level it is lowest (0.17) at +0.75 eV."]}, "run_times": {"this_property": ["Our DFT code, r²SCAN+rVV10 single point with density of states, 2 runs (3 atoms, 648 k-points, 4,335-point k-mesh for the density of states): 28 to 32 s each on 4 vCPUs (AMD EPYC).", "Of these, the runs added for the analysis of the shells (methods run: r²SCAN+rVV10) used 2.1 vCPU-minutes.", "Of these, the runs added for the analysis of the Fermi level (methods run: r²SCAN+rVV10) used 1.9 vCPU-minutes.", "A calculation may also rest on runs that weren't added for it."]}}